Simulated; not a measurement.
{"formula": "HfZr5C5", "space_group": "C2/m", "property": "Bader charges", "method": {"name": "r²SCAN, with Bader's analysis of the density", "program": "our DFT code", "known_error": "In our tests on over 100 crystals, our DFT code's and VASP's mean charges of an element differed by 0.01 e in the median, and by about 0.3 e at most, in perchlorates, where our DFT code's match a calculation with all the electrons."}, "notes": ["Sites are numbered by element in the order of the structure's list, and are given only where an element's atoms differ by 0.05 e or more.", "A Bader charge is not an oxidation state: in a salt it's usually smaller, and in an alloy it also counts how the atoms share the space.", "Our own script averages the atoms' charges, and gives any maximum of the density on a bond between two like atoms of a non-metal or metalloid to those atoms.", "Electrons between the atoms, as in an electride, count as an atom's unless the density has a maximum there.", "The values leave out spin–orbit coupling."], "values": {"mean_charges_e": {"Hf": 2.04, "Zr": 1.7, "C": -2.11}, "charges_of_unlike_sites_e": {"Zr1": 1.35, "Zr2": 1.81, "Zr3": 1.77}, "mean_basin_volumes_Å3": {"Hf": 11.5, "Zr": 14.0, "C": 14.8}}, "structure": {"cell": {"a": 10.494, "b": 4.697, "c": 6.662, "beta": 108.48}, "sites": [["Hf", "2a", 0, 0, 0], ["Zr", "2c", 0, 0, 0.5], ["Zr", "4i", 0.3252, 0, 0.6718], ["Zr", "4i", 0.3302, 0, 0.1552], ["C", "2b", 0, 0.5, 0], ["C", "4i", 0.166, 0, 0.3344], ["C", "4i", 0.1669, 0, 0.8331]], "relaxed_in": "r²SCAN", "starting_structure": "a calculated one from the Alexandria database"}, "ground_state": {"method": "r²SCAN", "program": "our DFT code", "energy_above_hull_meV_per_atom": 51, "magnetic_order": "none"}, "run_times": {"this_property": ["Our DFT code, r²SCAN single point with Bader charges (11 atoms, 576 k-points): 13 s on 16 vCPUs (AMD EPYC)."]}}